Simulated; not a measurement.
{"formula": "Cu6NbO8", "space_group": "F222", "property": "electric field gradients and quadrupole couplings", "method": {"name": "r²SCAN+U (U = 3 eV on Cu)", "program": "dft", "known_error": "In our tests on 74 crystals, none a known magnet or with a U, 83 quadrupole couplings lay typically 10% from the measured ones, but small ones can be far off, and in four salts with nearly degenerate d orbitals Fe's Mössbauer splittings were mostly 1.6 to 3 times too large."}, "notes": ["The gradients are for atoms at rest. Vzz is the tensor's principal value of largest size. A coupling is the size of eQVzz/h, for the isotope's tabulated quadrupole moment Q (Stone, IAEA, INDC(NDS)-0833, 2021). A site's number counts its element's sites in the structure's order.", "The gradients are those of the magnetic state, whose order, uneven filling of the orbitals or slight distortion can give a site a gradient or an asymmetry that the structure's symmetry forbids. Where it makes a site's atoms differ, the largest is given. An NQR line leaves out the hyperfine field of that order, which would split it.", "The remaining notes are on the crystal's structure and ground state.", "r²SCAN+U can choose the wrong magnetic order, or give one to a crystal that really has none."], "caution": "Some of these results are doubtful; see the notes after them.", "structure": {"cell": {"a": 8.988, "b": 9.192, "c": 9.232}, "sites": [["Cu", "8e", 0.2802, 0, 0], ["Cu", "8f", 0, 0.2471, 0], ["Cu", "8g", 0, 0, 0.2253], ["Nb", "4c", 0.25, 0.25, 0.25], ["O", "16k", 0.0952, 0.1195, 0.366], ["O", "16k", 0.1312, 0.1137, 0.1011]], "relaxed_in": "r²SCAN+U (U = 3 eV on Cu)", "starting_structure": "a calculated one from the Alexandria database"}, "values": {"sites": {"Cu1": {"Vzz_1e21_V_per_m2": 2.53, "asymmetry": 0.9, "Vzz_axis": "at 86° to its shortest bond (to O)", "isotope": "63Cu", "quadrupole_coupling_size_MHz": 13.4, "highest_NQR_line_MHz": 7.58}, "Cu2": {"Vzz_1e21_V_per_m2": -1.31, "asymmetry": 0.92, "Vzz_axis": "at 39° to its shortest bond (to O)", "isotope": "63Cu", "quadrupole_coupling_size_MHz": 6.95, "highest_NQR_line_MHz": 3.93}, "Cu3": {"Vzz_1e21_V_per_m2": -4.03, "asymmetry": 0.69, "Vzz_axis": "at 89° to its shortest bond (to O)", "isotope": "63Cu", "quadrupole_coupling_size_MHz": 21.4, "highest_NQR_line_MHz": 11.5}, "Nb": {"Vzz_1e21_V_per_m2": -2.24, "asymmetry": 0.8, "isotope": "93Nb", "quadrupole_coupling_size_MHz": 17.3, "highest_NQR_line_MHz": 2.73}, "O1": {"Vzz_1e21_V_per_m2": 3.08, "asymmetry": 0.74, "isotope": "17O", "quadrupole_coupling_size_MHz": 1.91, "highest_NQR_line_MHz": 0.527}, "O2": {"Vzz_1e21_V_per_m2": -2.64, "asymmetry": 0.54, "isotope": "17O", "quadrupole_coupling_size_MHz": 1.63, "highest_NQR_line_MHz": 0.466}}}, "ground_state": {"method": "r²SCAN+U", "program": "dft", "energy_above_hull_meV_per_atom": 138, "magnetic_order": "ferrimagnetic", "kind_of_order_is_decided_in_this_method": false}, "notes_on_the_results": {"notes": ["By Löwdin's projections, Cu1's d orbitals hold 9.48 electrons, and dxy + dx²−y² − (dxz + dyz)/2 − dz² is −0.38, with z along the axis of Vzz; Cu2's d orbitals hold 9.43 electrons, and dxy + dx²−y² − (dxz + dyz)/2 − dz² is +0.23, with z along the axis of Vzz; Cu3's d orbitals hold 9.33 electrons, and dxy + dx²−y² − (dxz + dyz)/2 − dz² is −0.54, with z along the axis of Vzz. These counts move charge from anions to cations, so they compare only between sites with like neighbours, and to about 0.03 electron. A positive imbalance makes Vzz more positive, but uneven p orbitals, which aren't counted, often outweigh it.", "At Nb, O1 and O2, a coarser mesh of k-points may change the gradient by up to a quarter, or by 0.04 × 10²¹ V/m² where it is small.", "Where the asymmetry is near 1, Vzz's sign and axis say little.", "The remaining notes are on the crystal's structure and ground state.", "The crystal's relaxation began in space group Fm-3m with 15 atoms in the primitive cell, and didn't keep that symmetry.", "The magnetic order is undecided, since the lowest states are too close to rank with confidence.", "The electrons with a U may settle in several states, and this is the lowest that a search found in this cell.", "The crystal comes out as a metal with its U, which suits insulators: a U favours moments, and an order of charges or orbitals that would open a gap can be missed."]}, "run_times": {"this_property": ["r²SCAN+U single point with electric field gradients, 2 runs (15 atoms, spin-polarised): 86 s (8×8×8 k-mesh) and 2.1 min (10×10×10 k-mesh) on 16 vCPUs (AMD EPYC).", "r²SCAN+U single point (15 atoms, 8×8×8 k-mesh, spin-polarised): 81 s on 16 vCPUs (AMD EPYC).", "Together these used 79 vCPU-minutes."]}}